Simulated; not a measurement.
{"defect": "a vacancy of O", "place": "2.2 Å into the amorphous Al₂O₃ from interface 1, the upper As-terminated (001) face of GaAs under Al₂O₃", "stack": "Al₂O₃ on As-terminated GaAs(001)", "series": ["the O vacancy in a stack of Al₂O₃ on As-terminated GaAs(001), by its depth at interface 1, the upper As-terminated (001) face of GaAs under Al₂O₃"], "model": "The clean cell has 242 atoms and is 11.3 × 11.3 Å in the plane. It repeats 19 Å of GaAs and 12 Å of amorphous Al₂O₃, with no vacuum. The cell is a periodic stack of 19 Å of GaAs(001), at its own r²SCAN lattice in the plane, and 12 Å of amorphous Al₂O₃, of about 3.1 g/cm³. The channel's two faces have 12 As–Al and 4 As–H bonds, and 4 As–As between their own atoms. The film has just enough oxygen to close every shell. The learned potentials NEP89 and PET-MAD melted the film and cooled it over about 110 ps, with restraints that kept the faces' chosen bonds, the layers and a small dipole, and kept it from crystallising. It was chosen from several such quenches for a clean gap and a weak field in the channel, in r²SCAN. r²SCAN made and undid 24 defects in it, to let it settle, and relaxed its atoms and its period. A real interface has many local structures, and this is only one model. Its faces' As was allowed to bond to the film's metal but not to O, which sets a large dipole. Eight As atoms there are threefold. In HSE06 the film's bands, and probably its defects' levels with them, lie 1.0 eV lower against the channel than on a cation-terminated (001) face, and the barrier for electrons is 0.4 eV in place of 1.4. Measured barriers are nearer the latter.", "method": "Plane-wave PAW DFT in our DFT code, with waves that fade out about a cutoff of 510 eV and end at 561, the one k-point (¼, ¼, ¼) and 0.01 eV of Gaussian smearing. The meta-GGA r²SCAN and the screened hybrid HSE06 each relaxed all the atoms, at a fixed lattice. The learned potential PET-MAD, which knows no charge, relaxed 62 starts near this site and proposed 26 forms. Rough neutral single points, and then the relaxed states' orbitals, suggested which charges could be stable with the Fermi level between about -1.6 and 1.5 eV on HSE06's scale below. No charge past ±4 was tried, nor past ±2 in a cell that differs from the clean one only by an O atom or an added H. r²SCAN relaxed the likeliest forms, and some that were built by rule, with the charge +2, +1 or 0. In each charge that it held, it also relaxed any new form among the lowest two that another learned potential found from those forms and 32 or more distortions. That search had two rounds, whose starts and forms are counted together, repeats included. The second had more and other distortions, and handed up to twice as many forms to r²SCAN. HSE06 relaxed the lowest of them and further starts, with the charge +2, +1 or 0. Each charge's lowest state was then solved again, in every functional, with a free spin and a search for lower electronic states. A charge counts only if it stays at the defect. Its periodic images are removed by this study's own solution of Komsa and Pasquarello's model, with a Gaussian charge and a fitted dipole between layers of calculated permittivity, lined up at the far atoms. As a check, HSE06 relaxed each state again in a cell of twice the area, without that search. A layer's band edges are calculated apart, in the same functional on a k-mesh, and lined up by the potential at its inner atoms. They are the bulk material's, and lack a thin layer's confinement, though a monolayer's are those of the lone sheet. A crystal's have r²SCAN's shift from spin–orbit coupling, which nothing else has, and a glass's lie in the tails of its bands. No energy has vibrations or temperature.", "known_errors": "Against 10 measured levels of dangling bonds at Si and SiC under SiO₂, HSE06 was 0.58 eV off on average (28% of the gap). That failed our check, as it did no better between like cases than predicting no change. On Si its +1/0 levels were on average 0.31 eV too low (28%), and its 0/−1 levels 0.13 eV too high (12%). On SiC those of a C adatom over a second-layer C, which may not be the measured centre, were 2.01 eV too high (62%). Against 46 measured levels of main-group defects in bulk crystals, placed in the middle of such stacks' channels, HSE06 gave a value for 43, and was 0.13 eV off on average (7% of the gap). That missed our marks, but beat predicting no change between like cases. Against 24 measured levels of transition metals placed likewise, HSE06 was 0.18 eV off on average (13% of the gap). That passed our check. Against 9 measured levels in insulators, which are less surely assigned, HSE06 gave a value for 7, and was 0.54 eV off on average (8% of the insulator's calculated gap), mostly too low. That missed our marks, but beat predicting no change between like cases. Against 36 measured valence offsets at insulators, HSE06 was 0.73 eV off on average (36% of their size), mostly too low. That missed our marks, but beat predicting no change between like cases. HSE06's isotropic hyperfine couplings were a median of 22% from 9 measured ones. That missed our marks, but beat predicting no change between like cases. This stack's HSE06 barrier for holes from GaAs into amorphous Al₂O₃, as a mean over its interfaces, is 1.01 eV (36%) over the median of 3 laboratories' measurements, which span 0.7 eV. This stack's HSE06 barrier for electrons from the valence edge of GaAs into amorphous Al₂O₃, as a mean over its interfaces, is 1.87 eV (54%) under the median of 2 laboratories' measurements. A 4×4 k-mesh moved r²SCAN's formation energies of seven defects by up to 0.03 eV (about 1%) in a stack on Si that is 12 Å wide, and a Si vacancy's by 0.18 eV (about 5%) in one of 11 Å. The search for forms had one round unless the method says two, and it can miss a lower one, above all in a glass. After one round, a harder search put some charge over 0.1 eV lower in r²SCAN in 18 of 70 random defects, by 0.55 eV on average (19% of those formation energies) and up to 1.3. After two, a third round did so in 8 of 50 others, by 0.47 eV on average (23% of those formation energies) and up to 1.0. A state with fewer than two unpaired electrons had our DFT code's light search for lower electronic states, and its standard one lowered none of 180 such states. In 139 defects, VASP's r²SCAN levels on the same structures differed by 0.02 eV on average (0.8% of the first layer's HSE06 gap).", "notes": ["In r²SCAN charge +2 lies 0.20 eV lower, by its relaxation alone, once the defect has moved to a site nearby, which isn't counted here.", "In HSE06 these atoms have left their sites in the clean stack, by up to 2.3 Å: in charge +2, +1 and 0, Al140. The energies and levels of such a charge include that rearrangement.", "A cell of twice the area moves HSE06's energy of charge +2 by +0.23 eV and 0 by -0.19 eV, so the values aren't converged to better than that.", "No vacancy was annealed. An ionic glass can close up around an ionised one, so charge +2 may reach lower forms, which would raise its levels. In two bulk cells of amorphous IGZO, anneals gained 0.5 to 0.9 eV, though much of that may have been the glass's own ageing.", "The defect may have further levels in its own layer's wider gap, since a charge whose orbital lies in the bands of GaAs can't be kept on it here."], "conventions": "Edges, levels and orbitals count from each functional's own valence edge of GaAs, where that layer comes nearest to the defect. A formation energy has the Fermi level there, and exchanges atoms with O₂ molecules. Atoms keep their numbers in the clean stack. The near atoms' places count from the defect's centre, with z across the layers. Each is at its periodic image nearest that, so a bond may cross the cell's edge. An IAO charge is an atom's charge in our DFT code's intrinsic atomic orbitals. A distortion includes any shift of whole layers against each other, which so small a cell can exaggerate.", "the_site_in_the_clean_stack_in_HSE06": {"atoms": [{"atom": "O193", "bonds_angstrom": ["Al 1.876", "Al 1.892", "Al 1.940", "Al 2.084"], "bond_angles_degrees": [86.1, 93.7, 96.0, 103.5, 109.7, 145.9], "iao_charge": -0.86}], "distances_between_its_neighbours_angstrom": [2.75, 2.78, 2.85, 3.11, 3.25, 3.6]}, "band_edges_eV": {"HSE06": {"GaAs": {"valence": 0.0, "conduction": 1.25}, "amorphous Al₂O₃": {"valence": -3.95, "conduction": 1.49}}, "HISS": {"GaAs": {"valence": 0.0, "conduction": 1.62}, "amorphous Al₂O₃": {"valence": -4.55, "conduction": 1.96}}, "TASK": {"GaAs": {"valence": 0.0, "conduction": 1.56}, "amorphous Al₂O₃": {"valence": -3.68, "conduction": 2.44}}, "r²SCAN": {"GaAs": {"valence": 0.0, "conduction": 0.85}, "amorphous Al₂O₃": {"valence": -3.31, "conduction": 1.06}}, "G₀W₀ from HSE06, in the bulk crystal, on HSE06's scale, with no like correction to the defect's levels": {"known_error": "G₀W₀'s edges aren't shown to be better than the hybrids'. It has no vertex terms or vibrations, its gap of Si is 1.41 eV, or 26% over the 1.12 measured at room temperature, and a start from r²SCAN made seven crystals' gaps 6 to 15% narrower.", "GaAs": {"valence": -0.58, "conduction": 0.91}}}, "lowest held charges as the Fermi level rises through the gap of GaAs": {"HSE06": ["+2", "0"], "HISS": ["+2", "+1", "0"], "TASK": ["+2", "0"], "r²SCAN": ["+2", "+1", "0"]}, "charge_transition_levels": [{"charges": "+2/+1", "eV": {"HSE06": 0.25, "HISS": 0.38, "TASK": 0.46, "r²SCAN": 0.07}, "against GaAs": {"in the gap": ["HSE06", "HISS", "TASK", "r²SCAN"]}, "in_HSE06": {"both_charges_can_be_the_lowest": false, "mass_weighted_distortion_angstrom_root_u": 9.2, "note": "The two charges differ in their bonds, so the distortion and any relaxation energy include that rebonding, which may have a barrier.", "from the edges of GaAs, eV": {"over_valence": 0.25, "under_conduction": 1.0}, "from the edges of amorphous Al₂O₃, eV": {"over_valence": 4.2, "under_conduction": 1.23}, "at the fixed atoms of charge +2": {"vertical_level_eV": 1.22, "relaxation_energy_eV": 0.97}, "eV in a cell of twice the area": 0.11}}, {"charges": "+2/0", "eV": {"HSE06": 0.25, "HISS": 0.41, "TASK": 0.33, "r²SCAN": 0.08}, "against GaAs": {"in the gap": ["HSE06", "HISS", "TASK", "r²SCAN"]}, "in_HSE06": {"both_charges_can_be_the_lowest": true, "mass_weighted_distortion_angstrom_root_u": 9.6, "note": "The two charges differ in their bonds, so the distortion and any relaxation energy include that rebonding, which may have a barrier.", "from the edges of GaAs, eV": {"over_valence": 0.25, "under_conduction": 1.0}, "from the edges of amorphous Al₂O₃, eV": {"over_valence": 4.2, "under_conduction": 1.24}, "eV in a cell of twice the area": 0.04}}, {"charges": "+1/0", "eV": {"HSE06": 0.24, "HISS": 0.44, "TASK": 0.2, "r²SCAN": 0.1}, "against GaAs": {"in the gap": ["HSE06", "HISS", "TASK", "r²SCAN"]}, "in_HSE06": {"both_charges_can_be_the_lowest": false, "mass_weighted_distortion_angstrom_root_u": 4.1, "from the edges of GaAs, eV": {"over_valence": 0.24, "under_conduction": 1.01}, "from the edges of amorphous Al₂O₃, eV": {"over_valence": 4.19, "under_conduction": 1.24}, "at the fixed atoms of charge +1": {"vertical_level_eV": 0.88, "relaxation_energy_eV": 0.64}, "at the fixed atoms of charge 0": {"vertical_level_eV": -0.35, "relaxation_energy_eV": 0.6}, "eV in a cell of twice the area": -0.04}}], "U = E(q+1) + E(q−1) − 2E(q), in eV, by q": {"+1": {"HSE06": -0.01, "HISS": 0.06, "TASK": -0.26, "r²SCAN": 0.04}}, "charge_states": [{"charge": "+2", "formation_energy_eV": {"HSE06": 5.51, "HISS": 5.52, "r²SCAN": 6.16}, "in_HSE06": {"net_spin_moment_mu_B": 0, "atoms": [{"atom": "Al140", "bonds_angstrom": {"O186": 1.714, "As104": 2.335, "As101": 2.428}, "bond_angles_degrees": [105.5, 120.7, 133.7], "iao_charge": 0.74, "iao_charge_in_the_clean_stack": 1.04}, {"atom": "Al127", "bonds_angstrom": {"O176": 1.803, "O183": 1.809, "O136": 1.871, "O155": 1.896}, "bond_angles_degrees": [86.7, 90.8, 93.8, 94.2, 115.8, 156.0], "iao_charge": 1.22, "iao_charge_in_the_clean_stack": 1.21}, {"atom": "Al206", "bonds_angstrom": {"O238": 1.77, "O133": 1.78, "O161": 1.795, "O155": 1.844}, "bond_angles_degrees": [85.2, 92.4, 94.0, 105.1, 107.6, 165.6], "iao_charge": 1.34, "iao_charge_in_the_clean_stack": 1.33}, {"atom": "Al195", "bonds_angstrom": {"O239": 1.708, "O149": 1.768, "O161": 1.785, "O166": 1.786}, "bond_angles_degrees": [98.8, 104.4, 107.0, 109.9, 116.2, 121.3], "iao_charge": 1.34, "iao_charge_in_the_clean_stack": 1.31}, {"atom": "O133", "bonds_angstrom": {"Al206": 1.78, "Al230": 1.834, "Al210": 1.923}, "bond_angles_degrees": [94.6, 115.3, 141.4], "iao_charge": -0.89, "iao_charge_in_the_clean_stack": -0.91}, {"atom": "Al165", "bonds_angstrom": {"O218": 1.762, "O149": 1.773, "O129": 1.778, "O170": 1.82}, "bond_angles_degrees": [88.7, 94.3, 106.3, 111.3, 124.2, 136.0], "iao_charge": 1.38, "iao_charge_in_the_clean_stack": 1.31}, {"atom": "O186", "bonds_angstrom": {"Al144": 1.702, "Al140": 1.714}, "bond_angles_degrees": [119.1], "iao_charge": -0.94, "iao_charge_in_the_clean_stack": -0.9}, {"atom": "Al182", "bonds_angstrom": {"O145": 1.793, "O111": 1.806, "O166": 1.831, "O122": 1.88, "O187": 1.935}, "iao_charge": 1.34, "iao_charge_in_the_clean_stack": 1.3}], "distances_across_the_defect_angstrom": {"Al206–Al195": 2.95, "Al127–Al206": 3.24, "Al127–Al195": 3.63, "Al140–Al195": 5.15, "Al140–Al206": 5.2, "Al140–Al127": 5.4}, "new_bonds_angstrom": {"As101–Al140": 2.43, "O133–Al210": 1.92}, "broken_bonds_angstrom": {"O133–Al140": 4.83, "Al165–O186": 3.1, "Al182–O239": 3.27}, "largest_move_of_a_host_atom_angstrom": {"within 5 Å": 2.27, "beyond": 0.77}, "localised_orbitals": [{"eV": 1.1, "spin": "both", "filling": 0.0, "share_on_the_near_atoms": 0.49, "largest_shares": {"Al206": 0.15, "O155": 0.06, "Al127": 0.05, "O239": 0.04}}], "included_correction_for_periodic_images_eV": 0.16, "near_atoms_angstrom": {"O239": [-1.0, 0.69, 1.2], "Al127": [1.56, 1.45, -0.03], "Al206": [1.28, -1.78, -0.02], "Al195": [-0.49, -0.69, 2.07], "O155": [2.31, -0.27, -0.3], "O161": [1.07, -1.47, 1.73], "O176": [0.24, 2.68, 0.03], "Al160": [-1.41, 2.24, 0.59], "O136": [1.76, 1.39, 1.83], "O133": [0.01, -3.03, -0.03], "O149": [-1.75, -1.89, 1.75], "As104": [-1.08, -1.29, -2.9], "As97": [1.77, 1.34, -3.0], "Al230": [-1.72, -3.31, 0.5], "O166": [-0.23, -0.26, 3.78], "Al140": [-3.04, -0.13, -2.38], "O183": [2.71, 2.83, -0.14], "O238": [2.41, -3.14, -0.19], "O186": [-3.98, -0.57, -1.01], "Al165": [-3.52, -1.76, 1.82], "O170": [-4.05, -0.02, 1.76], "Al144": [-4.39, 0.63, 0.13], "O218": [-3.61, -2.87, 0.45], "Al210": [1.22, -4.48, 0.33], "Al182": [-1.37, 1.02, 4.43], "O111": [-2.58, 2.01, 3.54], "O122": [-0.1, 2.39, 4.27], "O187": [-2.72, -0.36, 4.24], "As101": [-4.22, 1.73, -3.41], "O129": [-4.79, -2.26, 2.95], "O145": [-1.11, 1.17, 6.2]}}, "change of HSE06's formation energy in a cell of twice the area, eV": 0.23, "higher_forms_without_the_electronic_search": {"r²SCAN": [{"eV_higher": 0.45, "net_spin_moment_mu_B": 0, "new_bonds_angstrom": {"As101–Al140": 2.47, "As104–Al206": 2.71, "O133–Al210": 1.83, "Al134–O155": 2.0}, "broken_bonds_angstrom": {"Ga96–As104": 3.05, "O133–Al140": 4.49, "O155–Al206": 3.53, "Al165–O186": 2.91, "Al182–O239": 3.18}}, {"eV_higher": 0.72, "net_spin_moment_mu_B": 0, "new_bonds_angstrom": {"As97–Al127": 2.47, "As101–Al140": 2.43, "O133–Al210": 1.9, "O136–Al195": 1.87}, "broken_bonds_angstrom": {"Al127–O136": 2.98, "O133–Al140": 4.9, "O149–Al195": 2.68, "Al165–O186": 3.13, "Al182–O239": 3.18}}]}}, {"charge": "+1", "formation_energy_eV": {"HSE06": 5.77, "HISS": 5.9, "r²SCAN": 6.23}, "in_HSE06": {"net_spin_moment_mu_B": 1, "atoms": [{"atom": "Al140", "bonds_angstrom": {"O186": 1.698, "As104": 2.327, "As101": 2.446}, "bond_angles_degrees": [107.5, 117.7, 134.7], "iao_charge": 0.75, "iao_charge_in_the_clean_stack": 1.04}, {"atom": "Al127", "bonds_angstrom": {"O176": 1.821, "O183": 1.822, "O155": 1.834, "O136": 1.878}, "bond_angles_degrees": [86.1, 86.3, 86.4, 89.9, 95.4, 171.2], "iao_charge": 1.15, "iao_charge_in_the_clean_stack": 1.21}, {"atom": "Al206", "bonds_angstrom": {"O133": 1.745, "O238": 1.811, "O161": 1.854}, "bond_angles_degrees": [85.8, 93.7, 97.1], "iao_charge": 0.94, "iao_charge_in_the_clean_stack": 1.33}, {"atom": "Al195", "bonds_angstrom": {"O239": 1.698, "O149": 1.791, "O161": 1.791, "O166": 1.797}, "bond_angles_degrees": [100.8, 104.8, 105.0, 106.5, 114.0, 126.1], "iao_charge": 1.32, "iao_charge_in_the_clean_stack": 1.31}, {"atom": "O133", "bonds_angstrom": {"Al206": 1.745, "Al230": 1.796, "Al210": 1.851}, "bond_angles_degrees": [98.2, 121.3, 135.6], "iao_charge": -0.91, "iao_charge_in_the_clean_stack": -0.91}, {"atom": "O155", "bonds_angstrom": {"Al242": 1.766, "Al127": 1.834, "Al134": 1.977}, "bond_angles_degrees": [91.8, 95.8, 148.4], "iao_charge": -0.9, "iao_charge_in_the_clean_stack": -0.89}, {"atom": "Al165", "bonds_angstrom": {"O218": 1.767, "O149": 1.773, "O129": 1.781, "O170": 1.803}, "bond_angles_degrees": [89.4, 94.7, 103.4, 109.6, 129.4, 135.6], "iao_charge": 1.38, "iao_charge_in_the_clean_stack": 1.31}, {"atom": "O186", "bonds_angstrom": {"Al140": 1.698, "Al144": 1.699}, "bond_angles_degrees": [119.4], "iao_charge": -0.94, "iao_charge_in_the_clean_stack": -0.9}], "distances_across_the_defect_angstrom": {"Al206–Al195": 2.94, "Al127–Al206": 3.47, "Al127–Al195": 3.74, "Al140–Al206": 4.64, "Al140–Al195": 4.97, "Al140–Al127": 5.37}, "new_bonds_angstrom": {"As101–Al140": 2.45, "O133–Al210": 1.85, "Al134–O155": 1.98}, "broken_bonds_angstrom": {"O133–Al140": 4.66, "O155–Al206": 3.36, "Al165–O186": 2.92, "Al182–O239": 3.04}, "largest_move_of_a_host_atom_angstrom": {"within 5 Å": 2.11, "beyond": 0.89}, "hirshfeld_spins": {"Al206": 0.46, "Al127": 0.08}, "hyperfine_couplings_MHz": [{"atom": "Al206", "isotope": "Al-27", "isotropic": 987.9, "principal_values": [951.7, 952.3, 1059.6]}, {"atom": "As104", "isotope": "As-75", "isotropic": 258.1, "principal_values": [242.5, 252.4, 279.3]}, {"atom": "As97", "isotope": "As-75", "isotropic": 104.6, "principal_values": [90.7, 93.5, 129.7]}, {"atom": "Ga96", "isotope": "Ga-69", "isotropic": 98.0, "principal_values": [88.7, 90.1, 115.2]}], "localised_orbitals": [{"eV": -0.69, "spin": "up", "filling": 1.0, "share_on_the_near_atoms": 0.45, "largest_shares": {"Al206": 0.18, "As104": 0.09, "As97": 0.06, "As82": 0.03}}, {"eV": 0.82, "spin": "down", "filling": 0.0, "share_on_the_near_atoms": 0.69, "largest_shares": {"Al206": 0.34, "Al127": 0.07, "As104": 0.05}}], "included_correction_for_periodic_images_eV": -0.02, "near_atoms_angstrom": {"O239": [-1.16, 0.83, 1.37], "Al206": [0.97, -1.77, -0.24], "Al195": [-0.52, -0.6, 2.01], "O161": [1.05, -1.35, 1.56], "Al127": [1.67, 1.63, -0.05], "O176": [0.24, 2.76, 0.01], "Al160": [-1.37, 2.35, 0.63], "O136": [1.63, 1.49, 1.83], "O149": [-1.78, -1.84, 1.71], "O133": [-0.11, -3.12, 0.0], "O155": [3.24, 0.69, 0.03], "As104": [-0.96, -1.4, -2.94], "As97": [1.82, 1.3, -2.92], "Al140": [-2.84, -0.17, -2.35], "O186": [-3.61, -0.54, -0.88], "O166": [-0.24, -0.25, 3.75], "O238": [2.3, -3.0, -0.24], "Al230": [-1.82, -3.32, 0.53], "O183": [2.7, 3.13, -0.08], "Al144": [-4.08, 0.72, 0.15], "Al165": [-3.54, -1.71, 1.79], "O170": [-4.01, 0.04, 1.8], "Al242": [4.49, -0.23, -0.81], "Al210": [1.16, -4.41, 0.36], "O218": [-3.67, -2.9, 0.49], "Al134": [4.3, 2.36, 0.18], "As101": [-4.12, 1.63, -3.41], "O129": [-4.81, -2.21, 2.93]}}, "change of HSE06's formation energy in a cell of twice the area, eV": 0.09, "higher_forms_without_the_electronic_search": {"HSE06": [{"eV_higher": 0.13, "net_spin_moment_mu_B": 1, "new_bonds_angstrom": {"As101–Al140": 2.43, "O133–Al210": 1.87}, "broken_bonds_angstrom": {"O133–Al140": 4.81, "Al165–O186": 3.01, "Al182–O239": 2.54}}], "r²SCAN": [{"eV_higher": 0.06, "net_spin_moment_mu_B": 1, "new_bonds_angstrom": {"As101–Al140": 2.43, "O133–Al210": 1.88}, "broken_bonds_angstrom": {"O133–Al140": 4.8, "Al165–O186": 3.02, "Al182–O239": 2.53}}, {"eV_higher": 0.81, "net_spin_moment_mu_B": 1}]}}, {"charge": "0", "formation_energy_eV": {"HSE06": 6.01, "HISS": 6.34, "r²SCAN": 6.33}, "in_HSE06": {"net_spin_moment_mu_B": 0, "atoms": [{"atom": "Al140", "bonds_angstrom": {"O186": 1.695, "As104": 2.317, "As101": 2.451}, "bond_angles_degrees": [107.7, 118.7, 133.4], "iao_charge": 0.76, "iao_charge_in_the_clean_stack": 1.04}, {"atom": "Al127", "bonds_angstrom": {"O176": 1.88, "O136": 1.883, "O155": 1.899, "O183": 1.916}, "bond_angles_degrees": [80.8, 81.2, 83.4, 88.0, 92.6, 159.7], "iao_charge": 0.98, "iao_charge_in_the_clean_stack": 1.21}, {"atom": "Al206", "bonds_angstrom": {"O133": 1.802, "O161": 1.873, "O238": 1.888}, "bond_angles_degrees": [80.7, 92.2, 94.5], "iao_charge": 0.75, "iao_charge_in_the_clean_stack": 1.33}, {"atom": "Al195", "bonds_angstrom": {"O239": 1.736, "O161": 1.786, "O166": 1.806, "O149": 1.809}, "bond_angles_degrees": [93.7, 97.0, 104.2, 105.1, 112.9, 141.7], "iao_charge": 1.29, "iao_charge_in_the_clean_stack": 1.31}, {"atom": "O133", "bonds_angstrom": {"Al230": 1.787, "Al206": 1.802, "Al210": 1.854}, "bond_angles_degrees": [101.3, 120.2, 132.4], "iao_charge": -0.9, "iao_charge_in_the_clean_stack": -0.91}, {"atom": "O155", "bonds_angstrom": {"Al242": 1.76, "Al127": 1.899, "Al134": 1.967}, "bond_angles_degrees": [95.3, 96.1, 140.0], "iao_charge": -0.89, "iao_charge_in_the_clean_stack": -0.89}, {"atom": "Al165", "bonds_angstrom": {"O149": 1.771, "O218": 1.774, "O129": 1.789, "O170": 1.808}, "bond_angles_degrees": [89.5, 94.7, 102.4, 110.2, 129.8, 135.6], "iao_charge": 1.37, "iao_charge_in_the_clean_stack": 1.31}, {"atom": "O186", "bonds_angstrom": {"Al140": 1.695, "Al144": 1.696}, "bond_angles_degrees": [121.3], "iao_charge": -0.94, "iao_charge_in_the_clean_stack": -0.9}], "distances_across_the_defect_angstrom": {"Al206–Al195": 2.81, "Al127–Al206": 3.07, "Al127–Al195": 3.5, "Al140–Al206": 4.64, "Al140–Al195": 5.0, "Al140–Al127": 5.18}, "new_bonds_angstrom": {"As101–Al140": 2.45, "O133–Al210": 1.85, "Al134–O155": 1.97}, "broken_bonds_angstrom": {"O133–Al140": 4.64, "O155–Al206": 3.22, "Al165–O186": 2.88, "Al182–O239": 2.47}, "largest_move_of_a_host_atom_angstrom": {"within 5 Å": 2.1, "beyond": 0.87}, "localised_orbitals": [{"eV": -0.3, "spin": "both", "filling": 1.0, "share_on_the_near_atoms": 0.71, "largest_shares": {"Al206": 0.28, "Al127": 0.1, "As97": 0.09, "As104": 0.07}}], "included_correction_for_periodic_images_eV": -0.02, "near_atoms_angstrom": {"Al206": [0.98, -1.61, -0.13], "Al127": [1.55, 1.41, -0.04], "Al195": [-0.47, -0.56, 2.04], "O239": [-1.24, 0.98, 1.81], "O161": [1.06, -1.42, 1.73], "O176": [0.17, 2.68, 0.05], "O136": [1.58, 1.4, 1.84], "Al160": [-1.4, 2.35, 0.76], "O149": [-1.77, -1.76, 1.67], "O133": [-0.08, -3.06, 0.0], "O155": [3.28, 0.64, 0.15], "As104": [-1.01, -1.43, -3.02], "Al140": [-2.82, -0.14, -2.35], "O186": [-3.55, -0.49, -0.86], "As97": [1.83, 1.33, -2.98], "Al230": [-1.78, -3.26, 0.5], "O238": [2.3, -2.96, -0.2], "O166": [-0.23, -0.31, 3.81], "O183": [2.61, 3.0, -0.13], "Al144": [-4.12, 0.75, 0.15], "Al165": [-3.53, -1.66, 1.77], "O170": [-4.06, 0.07, 1.8], "Al242": [4.47, -0.24, -0.8], "Al210": [1.16, -4.39, 0.33], "O218": [-3.66, -2.87, 0.47], "Al134": [4.24, 2.35, 0.17], "As101": [-4.12, 1.64, -3.42], "O129": [-4.78, -2.21, 2.93]}}, "change of HSE06's formation energy in a cell of twice the area, eV": -0.19, "higher_forms_without_the_electronic_search": {"r²SCAN": [{"eV_higher": 0.3, "net_spin_moment_mu_B": 0, "new_bonds_angstrom": {"As101–Al140": 2.44, "O133–Al210": 1.86}, "broken_bonds_angstrom": {"O133–Al140": 4.77, "Al165–O186": 2.99}}, {"eV_higher": 0.43, "net_spin_moment_mu_B": 0}, {"eV_higher": 0.49, "net_spin_moment_mu_B": 0}, {"eV_higher": 0.61, "net_spin_moment_mu_B": 0, "new_bonds_angstrom": {"Al119–O155": 1.9}, "broken_bonds_angstrom": {"Al127–O155": 2.87, "Al182–O239": 2.78}}]}}], "to_add_to_HSE06's_formation_energies_eV": {"with O from amorphous Al₂O₃ that is in equilibrium with the element Al": -5.0}, "agreement_of_the_functionals": {"formation_energies_of_one_sign": "3 of 3"}, "run_times": ["r²SCAN relaxation in our DFT code, 39 runs (241 to 242 atoms): 146 to 1,265 s each on 16 vCPUs (AMD EPYC, AMD EPYC 9755, Intel Xeon, Intel Xeon 6975P-C).", "search of the defect's forms with the learned potential PET-MAD, 2 runs (241 atoms): 517 to 688 s each on 16 vCPUs (AMD EPYC).", "r²SCAN single point with a search for lower states in our DFT code, 6 runs (241 to 242 atoms): 100 to 303 s each on 32 vCPUs (AMD EPYC, Intel Xeon).", "r²SCAN rough single points on the proposed forms in our DFT code, 5 runs (241 atoms): 51 to 225 s each on 16 vCPUs (AMD EPYC, Intel Xeon).", "relaxations with a learned potential, and not DFT, 6 runs (241 atoms): 7 to 19 s each on one shared H100.", "HSE06 relaxation in our DFT code, 2 runs (242 to 484 atoms): 32 to 51 s each on one H200.", "HSE06 single point with a search for lower states in our DFT code (242 atoms): 48 s on one H200.", "HSE06 relaxation in our DFT code, 4 runs (241 atoms): 359 to 1,138 s each on 32 vCPUs (AMD EPYC, Intel Xeon).", "HSE06 single point with a search for lower states in our DFT code, 6 runs (241 atoms): 1,018 to 7,129 s each on 32 vCPUs (AMD EPYC, Intel Xeon).", "HISS single point with a search for lower states in our DFT code, 3 runs (241 atoms): 1,006 to 1,753 s each on 32 vCPUs (AMD EPYC).", "HISS single point with a search for lower states in our DFT code (242 atoms): 74 s on one H200.", "TASK single point with a search for lower states in our DFT code, 4 runs (241 to 242 atoms): 99 to 244 s each on 32 vCPUs (AMD EPYC).", "HSE06 relaxation in our DFT code, 3 runs (483 atoms): 64 to 153 s each on one H100."]}